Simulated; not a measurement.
{"formula": "Sr3Mg4Ga4", "space_group": "Immm", "property": "plasma frequency and Fermi velocity", "method": {"name": "r²SCAN", "program": "The DFT code and BoltzTraP2 26.3.1", "known_error": "In our tests on 28 metals, its plasma frequencies missed the measured ones by 13% in the median and were mostly too high, most of all in the magnets Fe and FeSn, at 1.7 and 2.6 times the measured."}, "notes": ["BoltzTraP2 interpolated the bands from 2500 irreducible k-points. The sums over the Fermi surface are at 300 K, without spin–orbit coupling. The plasma frequency is Drude's, unscreened. All electrons are taken to have one mean free path λ, which isn't calculated. Correlations that make electrons heavier are left out."], "caution": "The crystal's structure or ground state is in some doubt; see the notes after the results.", "structure": {"cell": {"a": 4.268, "b": 4.711, "c": 29.008}, "sites": [["Sr", "2a", 0, 0, 0], ["Sr", "4j", 0.5, 0, 0.3525], ["Mg", "4i", 0, 0, 0.2524], ["Mg", "4j", 0.5, 0, 0.095], ["Ga", "4i", 0, 0, 0.455], ["Ga", "4j", 0.5, 0, 0.1896]], "relaxed_in": "r²SCAN", "starting_structure": "a calculated one from the Alexandria database"}, "values": {"plasma_frequency_eV": 4.01, "rms_fermi_velocity_1e5_m_per_s": 5.92, "resistivity_times_mean_free_path_1e-16_ohm_m2": 19.3, "lowest_plasma_frequency_eV": 2.27, "highest_plasma_frequency_eV": 5.5, "resistivity_times_mean_free_path_along_best_axis_1e-16_ohm_m2": 11.5, "resistivity_times_mean_free_path_along_worst_axis_1e-16_ohm_m2": 52.0}, "ground_state": {"method": "r²SCAN", "program": "dft", "energy_above_hull_meV_per_atom": 59, "magnetic_order": "none"}, "notes_on_the_results": {"notes": ["The plasma frequency is 5.50 eV along a, 3.58 along b and 2.27 along c, with a root mean square of 4.01. On their own k-mesh, these sums have 0.47 states per eV and atom at the Fermi level.", "The resistivity times λ is 11.5 × 10⁻¹⁶ Ω m² along a, 20.4 along b and 52.0 along c, with a harmonic mean of 19.3.", "The remaining notes are on the crystal's structure and ground state.", "Another structure of this formula, one from Alexandria in space group Immm too but with its atoms arranged differently, lies 21 meV per atom below the crystal."]}, "run_times": {"this_property": ["r²SCAN single point with band energies, 10 runs (11 atoms, 144 k-points): from 12 s (bands at 128 k-points) to 72 s (bands at 1,250 k-points) on 16 vCPUs, summing to 4.5 min.", "BoltzTraP2, band interpolation and Boltzmann transport, 5 runs (11 atoms, 10 bands): from 5 s (67 irreducible k-points) to 47 s (2,500 irreducible k-points) on 4 vCPUs (AMD EPYC), summing to 74 s.", "Together these used 77 vCPU-minutes."]}}